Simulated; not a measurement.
{"material": "amorphous SiO₂/largely crystalline HfO₂ with an oxide layer of Zr, at 10.9×10¹⁴ cations/cm²", "family": "thinner and thicker dipole layers between amorphous silica and largely crystalline hafnia", "design": {"dopant": "Zr", "codopant": null, "share": 50, "cations": 12}, "added_cations_1e14_per_cm2": {"Zr": 10.88}, "method": "Learned potentials made this structure. NEP89 quenched the two films, and PET-MAD relaxed them, and then, with every mass set to 25 u, melted the middle of the stack at 5000 K, held it at 3200 K for 4.5 ps, cooled it to 1400 K in 9 ps and then to 100 K, and relaxed it. r²SCAN at 500 eV (PAW, Γ point, dipole correction) then relaxed it for up to 12 steps, towards 0.12 eV/Å. Atoms tagged 0 stayed where the potentials put them, and those tagged 2 moved as one body. The undoped stacks' and crystalline oxides' values were calculated beforehand in the DFT code, with the same PAW files. A threshold shift is the vacuum step of a blank, which is the same stack with a layer of HfO₂, less this stack's. The blank's layer has as many cations as this one. What HSE06 adds to the blank is taken from a blank with eight. No cell was tested for whether bonds still join the silica to the hafnia.", "check_against_measurements": "At this dose the method failed its check. With La, Al and Y, mean shifts from the blank were 0.37 V off, where predicting no shift gives 0.29, though the three came out in the measured order. From the stack with no layer, which wasn't the check's zero, they were 0.20 V off. The measured values were interpolated or scaled from other doses, and the other elements and quantities are unchecked at this one. No measured shift was compared for Zr.", "limits": "There is no silicon channel, gate metal or fixed charge, and the layer was put at the interface by hand. The potentials have no explicit long-range electrostatics. PET-MAD's energies favour large dipoles more than r²SCAN's do, so it probably exaggerates differences between layers. The slab's free faces can set its gap. The melt's height is fixed by an assumed volume for each oxide, which the added thickness mostly repeats.", "note": "This is one small glass. Its step scatters from glass to glass by 0.6 to 1.2 V, depending on the layer, so only the mean of many is a prediction. A state's shares are as the DFT code divides it among the atoms, and another division would give other shares.", "zero_of_the_shifts": "The blank only adds HfO₂ to HfO₂, which should shift nothing, yet its vacuum step lies 0.41 ± 0.05 V from that of the stack with no layer, for an unknown cause. So the zero of these shifts is unsure by about that much, and those from the blank were mostly more negative than the measured ones. This layer's mean shift is negative from the blank and positive from the stack with no layer, so the calculation doesn't show which way it moves a threshold.", "threshold_shift_of_all_cells_V": {"mean": -0.118, "standard_error": 0.066, "cells": 128, "mean_from_the_stack_with_no_layer": 0.292}, "r2SCAN": {"vacuum_step_hafnia_less_silica_eV": -1.494, "slab_gap_eV": 4.296, "highest_filled_state_shares": {"Si": 0.0, "O": 0.94, "Hf": 0.03, "Zr": 0.03}, "lowest_empty_state_shares": {"Si": 0.0, "O": 0.34, "Hf": 0.06, "Zr": 0.6}, "threshold_shift_V": -0.418, "largest_force_left_eV_per_angstrom": 0.073, "dopants": {"Zr": {"effective_coordination_number": 5.25, "oxygen_bond_angstrom": 2.075, "share_of_its_oxygens_on_Si": 0.18, "share_of_its_oxygens_on_Hf": 0.7}}, "Si_O_Si_bridges": 43, "oxygens_on_one_Si": 10, "O_O_bonds": 0}, "structure_from_the_learned_potentials": {"cell_angstrom": [10.5, 10.5, 30.0], "elements": "Si O Si O O O O O O Si O O O O Si Si O Si O Si O O O O Si O Si Si O O Si O O Si Si Si O O O Si O Si O O O Si Si Si Si O O O O O O O O O O O Si Si O O Si O O Si O O O O O O O Hf Hf O O Hf O O O Hf O O Hf O Hf O O Hf O Hf O O Hf Hf O O Hf O O Hf O O O O Hf Hf Hf O O O O O Hf O Hf O O O O O O O O Hf Hf O O O Hf Hf Hf O O O O O O Hf Hf O O Zr O O O Zr O O O O O Zr Zr O O Zr Zr Zr O O Zr O Zr O O O O O O O Zr O Zr O Zr O", "tags": "000101000011010100011110011110011111011001010010000110010001110111100011112121111121212121212111112212112121222211122122222112111221221212221222111111111111111111111111111111111111", "positions_angstrom": [[9.522, 5.212, 6.286], [1.116, 10.161, 7.497], [8.882, 2.516, 6.28], [0.884, 0.302, 11.623], [2.77, 6.05, 5.454], [7.953, 3.327, 12.536], [8.828, 3.955, 5.503], [6.67, 3.954, 8.852], [2.35, 8.626, 5.572], [1.227, 9.735, 5.907], [0.73, 8.747, 9.974], [8.32, 6.072, 12.542], [7.623, 1.512, 6.012], [4.443, 8.332, 9.872], [9.323, 7.994, 6.226], [3.442, 4.407, 9.007], [2.025, 3.406, 5.192], [4.542, 7.228, 8.737], [2.175, 1.933, 7.242], [2.856, 2.072, 13.862], [8.42, 1.853, 10.174], [0.111, 1.187, 8.987], [2.826, 0.645, 14.739], [5.944, 7.46, 7.918], [6.15, 8.318, 6.538], [2.974, 1.72, 12.264], [10.469, 9.535, 11.184], [10.473, 7.503, 9.251], [2.633, 0.792, 9.679], [8.635, 5.38, 7.654], [1.447, 2.0, 5.785], [5.903, 9.811, 11.464], [6.09, 2.289, 10.868], [6.743, 10.097, 12.826], [9.135, 5.697, 11.152], [1.498, 5.44, 10.78], [1.71, 0.561, 5.064], [4.269, 3.073, 9.244], [7.58, 8.747, 13.266], [3.375, 7.465, 6.022], [9.518, 6.581, 5.444], [7.57, 2.111, 11.544], [7.717, 8.217, 6.118], [4.314, 5.746, 9.358], [3.365, 7.484, 7.648], [2.111, 4.739, 6.168], [2.452, 0.543, 11.298], [8.258, 4.146, 8.629], [6.875, 0.624, 7.179], [3.033, 4.495, 7.463], [9.944, 7.774, 7.732], [7.708, 0.831, 12.534], [0.116, 5.16, 11.628], [5.924, 9.937, 6.631], [8.842, 2.826, 7.877], [9.113, 9.971, 10.41], [4.935, 7.755, 5.567], [0.576, 4.932, 6.666], [10.242, 9.147, 5.538], [1.107, 6.346, 9.469], [9.08, 0.648, 9.276], [5.801, 2.662, 9.308], [5.98, 1.523, 8.171], [9.239, 7.041, 10.232], [4.581, 8.872, 11.367], [8.72, 4.525, 10.126], [10.258, 8.661, 12.512], [1.67, 0.915, 8.394], [10.326, 1.927, 5.908], [8.086, 10.448, 8.024], [2.19, 4.195, 10.018], [4.807, 7.68, 12.425], [3.117, 3.879, 19.331], [6.807, 3.686, 18.847], [1.359, 4.573, 24.931], [1.468, 10.204, 19.621], [8.365, 6.018, 23.401], [6.722, 3.447, 15.597], [8.466, 8.702, 20.944], [10.19, 7.545, 20.83], [1.401, 1.013, 21.257], [8.328, 3.501, 20.95], [6.608, 2.182, 22.925], [10.033, 2.315, 20.728], [1.353, 2.13, 24.869], [4.733, 8.658, 17.538], [3.108, 3.425, 24.508], [1.301, 8.721, 21.029], [6.609, 3.432, 24.512], [7.873, 6.676, 15.063], [4.862, 9.824, 24.928], [4.875, 4.751, 18.935], [10.106, 7.425, 22.91], [3.007, 7.391, 20.78], [8.276, 0.927, 21.218], [1.396, 6.189, 21.224], [9.398, 7.669, 13.98], [4.805, 10.26, 18.959], [6.612, 10.152, 23.115], [8.365, 9.83, 24.926], [6.594, 2.318, 20.794], [3.112, 4.896, 23.116], [10.192, 6.189, 19.292], [8.33, 10.084, 19.506], [10.109, 10.151, 23.104], [1.189, 3.459, 20.699], [3.107, 2.175, 22.92], [6.527, 6.316, 19.185], [4.863, 0.767, 23.406], [10.112, 8.679, 24.494], [1.36, 0.764, 23.393], [10.101, 2.179, 22.914], [0.355, 1.254, 15.84], [6.634, 1.03, 19.134], [8.345, 6.195, 21.186], [8.361, 2.137, 24.877], [4.863, 6.014, 23.404], [1.669, 3.197, 13.982], [3.114, 8.677, 24.498], [6.623, 7.43, 22.919], [3.116, 7.424, 22.915], [3.114, 10.148, 23.107], [4.856, 4.576, 24.936], [8.444, 1.86, 17.198], [6.23, 9.19, 19.935], [1.362, 7.382, 24.863], [4.892, 1.064, 21.228], [1.302, 4.742, 19.06], [6.676, 7.506, 20.843], [8.372, 7.386, 24.876], [6.612, 4.903, 23.122], [5.086, 5.93, 17.032], [8.36, 0.771, 23.399], [1.362, 6.01, 23.397], [4.808, 4.305, 15.524], [4.855, 2.132, 24.881], [3.125, 1.038, 19.241], [4.868, 7.383, 24.874], [8.362, 4.58, 24.933], [10.111, 4.897, 23.112], [4.85, 6.601, 21.266], [6.618, 8.68, 24.504], [10.108, 3.426, 24.504], [1.363, 9.824, 24.918], [2.436, 5.836, 12.045], [1.231, 10.047, 15.763], [5.203, 0.628, 17.005], [8.444, 6.119, 17.505], [4.154, 2.867, 14.391], [1.777, 5.192, 13.835], [9.443, 3.946, 15.28], [3.374, 9.092, 19.817], [10.112, 8.652, 15.638], [5.052, 3.629, 20.741], [3.177, 5.668, 15.253], [10.173, 2.855, 16.735], [6.566, 2.235, 17.308], [5.881, 5.223, 14.002], [5.705, 10.411, 14.033], [3.264, 7.133, 16.889], [9.944, 7.539, 17.503], [8.366, 4.979, 19.438], [2.901, 8.648, 15.539], [10.168, 8.8, 19.083], [6.238, 7.138, 13.656], [3.23, 6.334, 18.97], [6.749, 7.271, 17.074], [10.093, 0.785, 19.381], [3.25, 9.702, 11.714], [5.655, 8.02, 15.339], [1.302, 6.89, 17.266], [1.635, 9.89, 17.61], [7.911, 8.765, 17.788], [1.287, 3.968, 17.284], [3.16, 2.402, 20.748], [0.239, 6.278, 14.257], [4.577, 9.857, 15.557], [4.757, 3.437, 17.363], [7.912, 4.416, 14.199], [9.86, 3.62, 18.907]]}, "structure_after_r2SCAN": {"cell_angstrom": [10.5, 10.5, 30.0], "elements": "Si O Si O O O O O O Si O O O O Si Si O Si O Si O O O O Si O Si Si O O Si O O Si Si Si O O O Si O Si O O O Si Si Si Si O O O O O O O O O O O Si Si O O Si O O Si O O O O O O O Hf Hf O O Hf O O O Hf O O Hf O Hf O O Hf O Hf O O Hf Hf O O Hf O O Hf O O O O Hf Hf Hf O O O O O Hf O Hf O O O O O O O O Hf Hf O O O Hf Hf Hf O O O O O O Hf Hf O O Zr O O O Zr O O O O O Zr Zr O O Zr Zr Zr O O Zr O Zr O O O O O O O Zr O Zr O Zr O", "tags": "000101000011010100011110011110011111011001010010000110010001110111100011112121111121212121212111112212112121222211122122222112111221221212221222111111111111111111111111111111111111", "positions_angstrom": [[9.522, 5.212, 6.286], [1.116, 10.161, 7.497], [8.882, 2.516, 6.28], [0.891, 0.353, 11.569], [2.77, 6.05, 5.454], [8.0, 3.325, 12.458], [8.828, 3.955, 5.503], [6.67, 3.954, 8.852], [2.35, 8.626, 5.572], [1.227, 9.735, 5.907], [0.755, 8.768, 9.944], [8.271, 6.074, 12.432], [7.623, 1.512, 6.012], [4.404, 8.404, 9.786], [9.323, 7.994, 6.226], [3.443, 4.411, 9.004], [2.025, 3.406, 5.192], [4.542, 7.228, 8.737], [2.175, 1.933, 7.242], [2.875, 2.005, 13.748], [8.419, 1.846, 10.136], [0.118, 1.198, 8.982], [2.818, 0.552, 14.556], [5.944, 7.46, 7.918], [6.15, 8.318, 6.538], [3.024, 1.744, 12.141], [10.498, 9.57, 11.144], [10.502, 7.515, 9.236], [2.671, 0.768, 9.632], [8.635, 5.38, 7.654], [1.447, 2.0, 5.785], [5.863, 9.851, 11.379], [6.094, 2.285, 10.857], [6.732, 10.088, 12.734], [9.145, 5.692, 11.098], [1.509, 5.431, 10.767], [1.71, 0.561, 5.064], [4.272, 3.081, 9.239], [7.547, 8.707, 13.093], [3.375, 7.465, 6.022], [9.518, 6.581, 5.444], [7.581, 2.101, 11.505], [7.717, 8.217, 6.118], [4.31, 5.756, 9.377], [3.365, 7.484, 7.648], [2.111, 4.739, 6.168], [2.462, 0.551, 11.24], [8.258, 4.146, 8.629], [6.875, 0.624, 7.179], [3.033, 4.495, 7.463], [9.944, 7.774, 7.732], [7.721, 0.813, 12.48], [0.112, 5.148, 11.6], [5.924, 9.937, 6.631], [8.842, 2.826, 7.877], [9.127, 9.968, 10.385], [4.935, 7.755, 5.567], [0.576, 4.932, 6.666], [10.242, 9.147, 5.538], [1.133, 6.362, 9.473], [9.088, 0.646, 9.253], [5.798, 2.663, 9.303], [5.98, 1.523, 8.171], [9.266, 7.044, 10.205], [4.547, 8.91, 11.286], [8.75, 4.506, 10.104], [10.324, 8.703, 12.481], [1.67, 0.915, 8.394], [10.326, 1.927, 5.908], [8.086, 10.448, 8.024], [2.177, 4.186, 9.995], [4.766, 7.664, 12.271], [3.073, 3.753, 19.089], [6.762, 3.513, 18.602], [1.315, 4.347, 24.61], [1.425, 10.009, 19.324], [8.32, 5.792, 23.08], [6.75, 3.474, 15.457], [8.424, 8.502, 20.614], [10.142, 7.358, 20.517], [1.339, 0.807, 20.95], [8.293, 3.307, 20.676], [6.563, 1.957, 22.604], [9.985, 2.111, 20.424], [1.309, 1.904, 24.548], [4.623, 8.565, 17.284], [3.064, 3.2, 24.187], [1.25, 8.519, 20.73], [6.565, 3.206, 24.191], [7.815, 6.644, 14.91], [4.818, 9.598, 24.607], [4.829, 4.613, 18.691], [10.062, 7.199, 22.589], [2.965, 7.214, 20.477], [8.249, 0.724, 20.915], [1.359, 5.986, 20.901], [9.331, 7.681, 13.829], [4.753, 10.153, 18.754], [6.568, 9.926, 22.794], [8.321, 9.604, 24.605], [6.572, 2.141, 20.489], [3.068, 4.67, 22.795], [10.149, 6.01, 18.988], [8.292, 9.905, 19.188], [10.065, 9.926, 22.783], [1.146, 3.256, 20.431], [3.063, 1.949, 22.599], [6.495, 6.144, 18.902], [4.818, 0.541, 23.085], [10.068, 8.453, 24.173], [1.316, 0.538, 23.072], [10.057, 1.953, 22.593], [0.333, 1.095, 15.58], [6.642, 0.864, 18.842], [8.303, 5.999, 20.882], [8.316, 1.911, 24.556], [4.818, 5.789, 23.084], [1.668, 3.094, 13.894], [3.07, 8.452, 24.177], [6.578, 7.205, 22.598], [3.072, 7.198, 22.594], [3.07, 9.922, 22.786], [4.812, 4.35, 24.615], [8.392, 1.727, 16.884], [6.176, 9.011, 19.652], [1.318, 7.156, 24.542], [4.853, 0.834, 20.871], [1.25, 4.566, 18.827], [6.631, 7.328, 20.536], [8.328, 7.161, 24.555], [6.567, 4.677, 22.801], [5.037, 5.834, 16.8], [8.316, 0.545, 23.078], [1.317, 5.784, 23.076], [4.801, 4.26, 15.301], [4.811, 1.907, 24.561], [3.041, 0.902, 18.94], [4.823, 7.157, 24.553], [8.317, 4.355, 24.612], [10.067, 4.671, 22.791], [4.804, 6.376, 20.942], [6.573, 8.454, 24.183], [10.064, 3.201, 24.183], [1.319, 9.598, 24.598], [2.416, 5.792, 12.057], [1.211, 9.895, 15.486], [5.131, 0.528, 16.81], [8.388, 5.924, 17.24], [4.201, 2.742, 14.266], [1.618, 5.094, 13.774], [9.535, 3.854, 15.056], [3.338, 8.952, 19.59], [10.026, 8.602, 15.473], [5.005, 3.417, 20.463], [3.114, 5.541, 15.065], [10.169, 2.678, 16.494], [6.519, 2.095, 17.035], [5.872, 5.156, 13.781], [5.728, 10.395, 13.956], [3.207, 7.039, 16.629], [9.893, 7.346, 17.21], [8.322, 4.797, 19.147], [2.86, 8.508, 15.218], [10.145, 8.622, 18.776], [6.21, 7.055, 13.42], [3.164, 6.198, 18.676], [6.703, 7.132, 16.806], [10.05, 0.613, 19.045], [3.21, 9.695, 11.69], [5.59, 7.908, 15.104], [1.248, 6.762, 16.954], [1.677, 9.707, 17.324], [7.857, 8.607, 17.516], [1.26, 3.817, 17.04], [3.105, 2.232, 20.449], [0.09, 6.234, 14.165], [4.512, 9.746, 15.373], [4.719, 3.336, 17.118], [7.95, 4.42, 14.108], [9.823, 3.433, 18.645]]}, "run_times": ["melt and quench of 2 cells with the learned potential PET-MAD, 64 runs (180 atoms): 3,702 to 5,894 s each on 4 vCPUs (AMD EPYC, Intel Xeon).", "r²SCAN relaxation, 128 runs (180 atoms): 91 to 1,520 s each on 16 vCPUs (AMD EPYC, Intel Xeon).", "HSE06 single point, 4 runs (180 atoms): 464 to 622 s each on 16 vCPUs (AMD EPYC)."]}